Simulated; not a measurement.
{"material": "amorphous SiO₂/largely crystalline HfO₂ with an oxide layer of 75% W and 25% Rb", "family": "dipole layers between amorphous silica and largely crystalline hafnia", "design": {"dopant": "W", "codopant": "Rb", "share": 25}, "added_cations_1e14_per_cm2": {"Rb": 1.81, "W": 5.44}, "method": "Learned potentials made this structure. NEP89 quenched the two films, and PET-MAD relaxed them, and then, with every mass set to 25 u, melted the middle of the stack at 5000 K, held it at 3200 K for 4.5 ps, cooled it to 1400 K in 9 ps and then to 100 K, and relaxed it. r²SCAN at 500 eV (PAW, Γ point, dipole correction) then relaxed it for up to 12 steps, towards 0.12 eV/Å. Atoms tagged 0 stayed where the potentials put them, and those tagged 2 moved as one body. The undoped stacks' and crystalline oxides' values were calculated beforehand in the DFT code, with the same PAW files. A threshold shift is the vacuum step of a blank, which is the same stack with a layer of HfO₂, less this stack's.", "check_against_measurements": "This method missed its check: for six elements, differences between mean shifts were 0.32 V off, where 0.25 was allowed and predicting no change gives 0.44. That supports a large change's direction, and not its size. The other quantities are unchecked. No measured shift was compared for Rb. No measured shift was compared for W.", "limits": "There is no silicon channel, gate metal or fixed charge, and the layer was put at the interface by hand. The potentials have no explicit long-range electrostatics. PET-MAD's energies favour large dipoles more than r²SCAN's do, so it probably exaggerates differences between layers. The slab's free faces can set its gap. The melt's height is fixed by an assumed volume for each oxide, which the added thickness mostly repeats.", "note": "This is one small glass. Its step scatters from glass to glass by 0.6 to 1.2 V, depending on the layer, so only the mean of many is a prediction. A state's shares are as the DFT code divides it among the atoms, and another division would give other shares.", "zero_of_the_shifts": "The blank only adds HfO₂ to HfO₂, which should shift nothing, yet its vacuum step lies 0.26 ± 0.05 V from that of the stack with no layer, for an unknown cause. So the zero of these shifts is unsure by about that much, and those from the blank were mostly more negative than the measured ones.", "threshold_shift_of_all_cells_V": {"mean": -0.943, "standard_error": 0.091, "cells": 125, "mean_from_the_stack_with_no_layer": -0.665}, "r2SCAN": {"vacuum_step_hafnia_less_silica_eV": 1.002, "slab_gap_eV": 2.766, "highest_filled_state_shares": {"O": 0.95, "Si": 0.0, "Hf": 0.05, "Rb": 0.0, "W": 0.0}, "lowest_empty_state_shares": {"O": 0.39, "Si": 0.0, "Hf": 0.1, "Rb": 0.0, "W": 0.51}, "threshold_shift_V": -2.629, "largest_force_left_eV_per_angstrom": 0.067, "dopants": {"Rb": {"effective_coordination_number": 7.56, "oxygen_bond_angstrom": 3.044, "share_of_its_oxygens_on_Si": 0.24, "share_of_its_oxygens_on_Hf": 0.53}, "W": {"effective_coordination_number": 4.06, "oxygen_bond_angstrom": 1.796, "share_of_its_oxygens_on_Si": 0.04, "share_of_its_oxygens_on_Hf": 0.76}}, "Si_O_Si_bridges": 47, "oxygens_on_one_Si": 2, "O_O_bonds": 0}, "structure_from_the_learned_potentials": {"cell_angstrom": [10.5, 10.5, 31.0], "elements": "O O O Si O Si Si Si O O O O O O Si O Si Si O O O O O O Si O Si O O Si Si Si O Si O O O Si Si O O O O O O O O Si O O O Si O Si O O O O O O Si O Si O Si O Si O Si O Si O O O O O O O Hf O O O O O O Hf Hf Hf O Hf O Hf O O Hf O O O O O O O O O O Hf O O Hf O O O O Hf O Hf Hf O O O O Hf O Hf O O Hf O O O Hf Hf O O Hf Hf Hf Hf O Hf Hf O O Hf Rb W Rb W O W O O O O W O W O O W O O O O O O O O O O O", "tags": "101000111111111001111000110001010101111100111011101011100000001001110000112112112122122211111222121211211222112211112222212112211111212222212221111111111111111111111111111", "positions_angstrom": [[5.74, 7.837, 11.702], [4.009, 0.845, 6.011], [1.151, 1.422, 12.171], [4.506, 9.771, 6.126], [3.148, 3.468, 6.478], [2.521, 4.906, 7.075], [3.409, 4.928, 10.026], [9.065, 2.974, 9.5], [5.396, 10.444, 12.554], [10.08, 5.875, 11.112], [10.277, 9.39, 12.764], [1.415, 8.619, 14.818], [2.177, 5.572, 10.822], [8.606, 7.302, 12.637], [5.272, 1.552, 12.358], [4.399, 2.02, 8.371], [7.486, 9.611, 6.317], [4.005, 1.985, 9.929], [3.723, 1.722, 12.864], [3.083, 0.764, 10.511], [7.702, 9.696, 12.136], [7.993, 0.663, 6.176], [10.472, 0.589, 6.561], [8.596, 8.468, 5.903], [6.192, 9.412, 11.615], [7.405, 6.124, 10.584], [9.773, 7.464, 6.459], [3.448, 8.718, 5.415], [9.188, 4.302, 8.588], [2.608, 0.77, 12.086], [3.411, 1.947, 7.074], [8.564, 5.969, 11.714], [0.634, 7.739, 5.57], [0.125, 2.612, 12.026], [2.069, 1.305, 7.732], [2.436, 9.758, 12.644], [2.893, 3.708, 14.881], [8.997, 8.763, 12.02], [1.038, 6.631, 11.15], [7.811, 3.027, 10.54], [2.666, 6.396, 6.367], [0.243, 10.16, 8.956], [9.222, 8.612, 10.416], [3.245, 3.357, 10.318], [9.15, 2.272, 12.672], [9.349, 5.873, 6.386], [5.943, 9.816, 10.065], [1.239, 8.816, 13.228], [1.153, 7.837, 10.073], [8.902, 1.745, 8.454], [5.365, 1.955, 10.796], [9.834, 4.478, 7.1], [4.796, 5.527, 10.64], [7.826, 3.1, 12.163], [10.392, 2.91, 10.453], [1.863, 9.152, 7.255], [10.144, 7.732, 8.036], [6.03, 9.548, 5.544], [9.42, 3.087, 6.295], [0.948, 4.583, 7.249], [9.185, 1.55, 6.854], [3.348, 5.159, 8.432], [5.893, 6.704, 10.5], [7.209, 9.273, 7.88], [2.166, 7.961, 6.141], [6.54, 2.434, 12.95], [10.433, 8.614, 9.345], [8.115, 4.654, 12.58], [1.078, 0.036, 7.616], [4.611, 9.432, 7.724], [5.838, 8.989, 8.678], [5.655, 7.423, 9.067], [3.593, 1.928, 20.426], [3.239, 8.591, 21.438], [1.756, 4.328, 25.533], [7.747, 9.925, 17.516], [4.804, 9.93, 19.339], [4.195, 0.819, 25.583], [8.106, 0.656, 19.234], [3.33, 10.08, 16.511], [1.791, 2.581, 23.576], [0.698, 3.863, 12.93], [1.755, 0.828, 25.529], [7.008, 7.822, 25.534], [0.882, 0.954, 21.965], [5.632, 4.322, 24.06], [0.384, 4.325, 24.057], [8.301, 6.071, 25.157], [0.899, 2.68, 19.885], [6.481, 2.604, 21.233], [4.51, 2.326, 17.604], [2.447, 6.576, 21.548], [7.942, 4.24, 21.211], [4.198, 4.321, 25.584], [5.632, 0.82, 24.061], [9.445, 0.824, 25.585], [3.846, 6.454, 19.762], [1.793, 9.573, 23.575], [9.669, 5.916, 16.556], [9.448, 4.323, 25.583], [0.393, 4.131, 21.982], [0.801, 7.762, 21.93], [9.764, 2.576, 23.767], [9.366, 7.473, 18.55], [8.612, 7.157, 21.597], [8.299, 9.571, 25.159], [9.769, 9.576, 23.77], [4.516, 2.571, 23.77], [9.617, 3.313, 20.786], [2.185, 7.15, 17.281], [7.042, 6.073, 23.574], [9.767, 6.073, 23.764], [9.148, 8.401, 15.433], [3.502, 0.783, 18.831], [5.749, 7.652, 21.882], [8.34, 5.664, 17.963], [8.298, 2.573, 25.16], [4.517, 9.57, 23.767], [7.044, 9.567, 23.576], [7.007, 4.325, 25.53], [1.757, 7.822, 25.527], [5.117, 9.437, 21.185], [1.793, 6.07, 23.571], [0.357, 7.463, 16.253], [9.508, 4.273, 18.914], [4.518, 6.071, 23.767], [0.381, 0.826, 24.06], [5.68, 0.793, 21.888], [2.042, 10.193, 19.55], [5.63, 4.322, 22.045], [1.35, 9.643, 21.291], [2.156, 2.833, 21.504], [9.449, 7.821, 25.58], [8.443, 1.667, 21.004], [0.384, 7.822, 24.055], [5.636, 7.82, 24.06], [3.048, 6.07, 25.156], [3.047, 2.572, 25.158], [4.197, 7.82, 25.584], [6.761, 5.91, 21.442], [3.049, 9.569, 25.158], [7.041, 2.571, 23.577], [7.004, 0.822, 25.53], [0.398, 2.97, 17.98], [4.167, 7.556, 15.152], [7.578, 8.634, 16.264], [8.427, 1.503, 15.365], [2.605, 5.96, 18.56], [7.006, 7.043, 16.84], [1.274, 4.193, 14.685], [1.983, 4.344, 18.017], [9.404, 1.634, 18.135], [4.38, 5.175, 17.505], [6.464, 9.216, 15.078], [5.421, 3.809, 18.001], [0.479, 9.344, 17.127], [8.648, 8.125, 20.13], [1.05, 0.798, 14.886], [1.332, 6.29, 19.787], [1.622, 0.011, 16.339], [5.652, 4.149, 19.71], [7.297, 6.533, 19.563], [0.233, 3.359, 15.89], [6.594, 1.862, 19.266], [9.844, 9.482, 20.324], [7.03, 4.142, 17.215], [7.25, 9.309, 20.154], [1.348, 7.314, 12.584], [2.908, 4.624, 21.492], [1.279, 5.939, 14.984], [1.748, 1.451, 17.491]]}, "structure_after_r2SCAN": {"cell_angstrom": [10.5, 10.5, 31.0], "elements": "O O O Si O Si Si Si O O O O O O Si O Si Si O O O O O O Si O Si O O Si Si Si O Si O O O Si Si O O O O O O O O Si O O O Si O Si O O O O O O Si O Si O Si O Si O Si O Si O O O O O O O Hf O O O O O O Hf Hf Hf O Hf O Hf O O Hf O O O O O O O O O O Hf O O Hf O O O O Hf O Hf Hf O O O O Hf O Hf O O Hf O O O Hf Hf O O Hf Hf Hf Hf O Hf Hf O O Hf Rb W Rb W O W O O O O W O W O O W O O O O O O O O O O O", "tags": "101000111111111001111000110001010101111100111011101011100000001001110000112112112122122211111222121211211222112211112222212112211111212222212221111111111111111111111111111", "positions_angstrom": [[5.75, 7.82, 11.69], [4.009, 0.845, 6.011], [1.134, 1.396, 12.158], [4.506, 9.771, 6.126], [3.148, 3.468, 6.478], [2.521, 4.906, 7.075], [3.416, 4.921, 10.031], [9.065, 2.974, 9.504], [5.406, 10.436, 12.546], [10.084, 5.869, 11.081], [10.264, 9.374, 12.844], [1.404, 8.538, 14.876], [2.197, 5.582, 10.822], [8.616, 7.277, 12.635], [5.266, 1.54, 12.359], [4.399, 2.02, 8.371], [7.486, 9.611, 6.317], [3.989, 1.97, 9.936], [3.716, 1.692, 12.862], [3.068, 0.748, 10.519], [7.71, 9.676, 12.142], [7.993, 0.663, 6.176], [10.472, 0.589, 6.561], [8.596, 8.468, 5.903], [6.198, 9.393, 11.624], [7.421, 6.126, 10.565], [9.773, 7.464, 6.459], [3.448, 8.718, 5.415], [9.188, 4.302, 8.588], [2.592, 0.736, 12.107], [3.411, 1.947, 7.074], [8.576, 5.958, 11.702], [0.634, 7.739, 5.57], [0.139, 2.614, 12.016], [2.069, 1.305, 7.732], [2.411, 9.717, 12.642], [2.948, 3.807, 14.8], [9.011, 8.745, 12.054], [1.042, 6.627, 11.15], [7.81, 3.02, 10.534], [2.666, 6.396, 6.367], [0.243, 10.16, 8.956], [9.257, 8.614, 10.445], [3.233, 3.35, 10.306], [9.158, 2.261, 12.643], [9.349, 5.873, 6.386], [5.953, 9.807, 10.067], [1.238, 8.779, 13.297], [1.174, 7.825, 10.055], [8.902, 1.745, 8.454], [5.35, 1.942, 10.792], [9.834, 4.478, 7.1], [4.818, 5.504, 10.621], [7.829, 3.09, 12.165], [10.398, 2.905, 10.438], [1.863, 9.152, 7.255], [10.144, 7.732, 8.036], [6.03, 9.548, 5.544], [9.42, 3.087, 6.295], [0.948, 4.583, 7.249], [9.185, 1.55, 6.854], [3.348, 5.159, 8.432], [5.905, 6.694, 10.496], [7.209, 9.273, 7.88], [2.166, 7.961, 6.141], [6.532, 2.433, 12.926], [10.447, 8.61, 9.356], [8.121, 4.646, 12.56], [1.078, 0.036, 7.616], [4.611, 9.432, 7.724], [5.838, 8.989, 8.678], [5.655, 7.423, 9.067], [3.639, 1.751, 20.412], [3.444, 8.497, 21.469], [1.96, 4.239, 25.548], [7.498, 9.896, 17.317], [5.045, 9.867, 19.393], [4.398, 0.73, 25.598], [7.951, 0.63, 19.018], [3.386, 9.832, 16.63], [1.995, 2.492, 23.591], [0.714, 3.862, 12.9], [1.958, 0.739, 25.544], [7.211, 7.734, 25.549], [1.029, 0.842, 21.955], [5.836, 4.233, 24.075], [0.588, 4.236, 24.072], [8.504, 5.982, 25.172], [0.936, 2.52, 19.832], [6.507, 2.563, 21.167], [4.443, 2.199, 17.551], [2.618, 6.425, 21.555], [8.016, 4.116, 21.062], [4.401, 4.232, 25.599], [5.836, 0.731, 24.076], [9.649, 0.735, 25.6], [3.832, 6.39, 19.729], [1.997, 9.484, 23.59], [9.539, 5.774, 16.421], [9.652, 4.234, 25.598], [0.468, 3.959, 21.97], [1.033, 7.647, 21.961], [9.968, 2.487, 23.782], [9.5, 7.372, 18.34], [8.843, 7.095, 21.541], [8.502, 9.482, 25.174], [9.972, 9.487, 23.785], [4.719, 2.482, 23.785], [9.692, 3.153, 20.758], [2.022, 7.046, 17.369], [7.246, 5.985, 23.589], [9.97, 5.984, 23.779], [9.022, 8.303, 15.414], [3.627, 0.59, 18.818], [5.97, 7.576, 21.87], [8.342, 5.492, 17.934], [8.501, 2.484, 25.175], [4.721, 9.481, 23.782], [7.247, 9.478, 23.592], [7.211, 4.236, 25.545], [1.96, 7.733, 25.542], [5.27, 9.35, 21.252], [1.997, 5.981, 23.586], [0.196, 7.382, 16.364], [9.553, 4.114, 18.847], [4.721, 5.982, 23.782], [0.585, 0.738, 24.075], [5.819, 0.739, 21.884], [2.215, 9.969, 19.526], [5.827, 4.305, 22.053], [1.568, 9.516, 21.325], [2.218, 2.688, 21.49], [9.652, 7.732, 25.595], [8.431, 1.542, 20.8], [0.588, 7.733, 24.07], [5.839, 7.731, 24.075], [3.252, 5.981, 25.171], [3.251, 2.484, 25.174], [4.401, 7.731, 25.599], [7.022, 5.864, 21.494], [3.252, 9.48, 25.173], [7.244, 2.482, 23.592], [7.208, 0.733, 25.545], [0.417, 2.793, 17.942], [4.078, 7.104, 15.33], [7.407, 8.48, 16.188], [8.885, 0.964, 15.144], [2.564, 5.82, 18.574], [6.936, 6.921, 16.9], [1.291, 4.183, 14.671], [1.913, 4.241, 17.939], [9.37, 1.48, 17.972], [4.3, 5.045, 17.534], [6.282, 8.848, 14.924], [5.353, 3.663, 18.033], [0.374, 9.369, 17.046], [8.89, 8.01, 20.026], [1.312, 0.701, 14.851], [1.356, 6.034, 19.882], [1.715, -0.136, 16.342], [5.426, 3.99, 19.75], [7.5, 6.434, 19.565], [0.326, 3.218, 15.828], [6.527, 1.918, 19.121], [10.208, 9.168, 20.287], [6.963, 4.071, 17.272], [7.559, 9.251, 20.044], [1.315, 7.302, 12.586], [3.011, 4.468, 21.509], [1.197, 5.91, 15.021], [1.8, 1.284, 17.505]]}, "run_times": ["melt and quench of 2 cells with the learned potential PET-MAD, 64 runs (171 atoms): 2,789 to 5,677 s each on 4 vCPUs (AMD EPYC, Intel Xeon).", "r²SCAN relaxation, 128 runs (171 atoms): 146 to 1,477 s each on 16 vCPUs (AMD EPYC, Intel Xeon).", "HSE06 single point, 4 runs (171 atoms): 483 to 1,180 s each on 16 vCPUs (AMD EPYC, Intel Xeon)."]}